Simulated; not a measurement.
{"formula": "Y3CuGeSe7", "space_group": "P6_3", "property": "point defect", "of": {"defect": "Ge on Y's site"}, "method": {"name": "HSE06 supercell at one k-point, with the atoms held where r²SCAN left them after a search in PBEsol, and corrected for its size", "program": "VASP 6.6.1, with our DFT code for the band gap and the permittivities, and pydefect 0.10.1 for the correction"}, "notes": ["Charges from +1 to −1 were calculated, in a supercell of 48 atoms whose images lie 10.3 Å apart. There, at one mean-value k-point, away from Γ, VASP relaxed eleven defect structures with PBEsol, and then, with r²SCAN, the best at each charge that the defect held. A relaxation stops, often at its first step in the second functional, once it is predicted to gain under 4 meV more in the first or 8 meV in the second, and that gain is counted. One that runs out of steps may have up to 50 meV left. The size correction (after Kumagai and Oba) uses a static permittivity of 16.2 to 16.9 by axis.", "Only the nearest neighbours are listed, so longer bonds may be left out.", "The remaining notes are on the crystal's structure and ground state.", "r²SCAN puts Cu's and Ag's filled d levels too high, so such a compound's gap is typically 0.6 to 1.1 eV too narrow, and can close."], "caution": "Some of these results are doubtful; see the notes after them.", "values": {"host_band_gap_eV": 2.06, "stable_charges": [0, -1], "further_charges_may_be_stable": true, "transition_levels": [{"charges": "0/-1", "above_valence_band_eV": null, "below_conduction_band_eV": null}]}, "structure": {"cell": {"a": 10.267, "c": 6.18}, "sites": [["Y", "6c", 0.1406, 0.3573, 0], ["Cu", "2a", 0, 0, 0.4282], ["Ge", "2b", "1/3", "2/3", 0.5832], ["Se", "2b", "1/3", "2/3", 0.2038], ["Se", "6c", 0.0938, 0.5724, 0.7456], ["Se", "6c", 0.1064, 0.2615, 0.4491]], "relaxed_in": "r²SCAN", "starting_structure": "a calculated one from the Materials Project"}, "ground_state": {"method": "r²SCAN", "program": "our DFT code", "energy_above_hull_meV_per_atom": 9, "magnetic_order": "none"}, "notes_on_the_results": {"notes": ["VASP then ran HSE06 on three of the defect's structures and on the perfect cell, with the atoms held. Those are the states that were stable in r²SCAN or might become so, and the hybrid hasn't tested any other charge. The valence-band top is the perfect cell's highest level, moved by r²SCAN's step from its k-point to the true top, and the gap of 2.1 eV is HSE06's by our DFT code.", "As the Fermi level rises through the gap, the defect's charge goes from 0 to −1. (0/−1) isn't settled: at a charge of 0, the study in r²SCAN, with self-interaction taken out, traps its hole, and the hybrid binds it less than that study does, and by under 0.6 eV if at all, on a structure from that study. It isn't known whether the defect can turn positive.", "Counting from the valence-band top, the study from r²SCAN's energies, in the same gap, has (0/−1) at 0.37 eV.", "At a charge of −1, it has 4 Se at 2.64 to 3.38 Å and 1 Cu at 2.82 Å, where Y had 7 Se at 2.85 to 3.22 Å and 1 Cu at 3.23 Å (of which 3 Se are now 3.30 to 3.38 Å away), and lies 0.4 Å off the site.", "These further numbers aren't settled. A state at a charge of 0 isn't counted, since a carrier is bound less than in r²SCAN with its self-interaction taken out. If it is counted, then by HSE06's own states, at 0 and −1, (0/−1) lies 0.27 eV above the valence-band top."], "on_the_method": {"known_error": "This sort of defect wasn't checked systematically, but donors' levels deeper than 0.1 eV were 0.3 eV from measured ones on average, and anion vacancies' 0.5 eV."}}, "run_times": {"this_property": ["Our DFT code, r²SCAN single point (24 atoms, 36 k-points): 33 s on 4 vCPUs (AMD EPYC).", "Our DFT code, HSE06 single point with band energies (24 atoms, 45 k-points, bands at 2 k-points): 3.8 min on 32 vCPUs (AMD EPYC).", "Our DFT code, r²SCAN single point with band energies (24 atoms, 45 k-points, bands at 4 k-points): 33 s on 4 vCPUs (AMD EPYC).", "Our DFT code, r²SCAN DFPT Γ-point phonons, permittivity and Born charges with their ground state (24 atoms, 45 k-points, further k-points of its own for the field's response): 3.3 min on 16 vCPUs (AMD EPYC).", "pydefect, finite-size charge corrections, 19 runs: 2 s each on 4 vCPUs, summing to 38 s.", "Its runs, timed or not, include those on the perfect crystal, and the semilocal search for the defect's structures."]}}